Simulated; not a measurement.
{"formula": "CaLaTi2O6", "space_group": "Pc", "property": "magnetic ground state among collinear orders", "method": {"name": "r²SCAN+U (U = 1.4 eV on Ti)", "program": "dft", "known_error": "On oxides and halides with a U in our tests, it told rightly whether a magnet has a net moment or is an antiferromagnet in 158 of 184, missed measured ordered moments by 0.3 μB on average, and gave an order to 10 of 11 that really have none. Its competing phases and elements may have used any of our builds. Put on one zero, their energies agreed within 0.13 meV per atom in nine of ten, but about one magnetic run in fifty ended in another state."}, "notes": ["The moments are spins alone, and a site's is that within a sphere whose radius is about 0.4 of its atom's shortest bond.", "A label such as Ti1 counts that element's sites, in the structure's order.", "A U can give moments to a compound with one d electron that really has none, as it does the metal SrVO₃, and VO₂, whose ions really pair.", "With a U, an order of the d orbitals can distort a crystal far more than it really does."], "caution": "Some of these results are doubtful; see the notes after them.", "values": {"magnetic_order": "ferromagnetic", "kind_of_order_is_decided_in_this_method": true, "net_moment_μB_per_formula_unit": 1.0, "magnetisation_T": 0.098, "site_moments_μB": {"Ti1": 0.13, "Ti2": 0.58}, "list_of_orders": [{"order": "parallel spins", "energy_meV_per_magnetic_atom": -0.3}, {"order": "spins opposed in 1/3 of the Ti–Ti pairs at 3.90 Å, none at 5.49 Å and all at 5.53 Å", "energy_meV_per_magnetic_atom": 9.5}, {"order": "spins opposed in 1/3 of the Ti–Ti pairs at 3.90 Å, all at 5.49 Å and none at 5.53 Å", "energy_meV_per_magnetic_atom": 11.2}, {"order": "spins opposed in 1/3 of the Ti–Ti pairs at 3.90 Å, all at 5.49 Å and all at 5.53 Å", "energy_meV_per_magnetic_atom": 15.1}, {"order": "spins opposed in all of the Ti–Ti pairs at 3.90 Å, all at 5.49 Å and none at 5.53 Å (0.4 μB on only half of the Ti)", "energy_meV_per_magnetic_atom": 74}]}, "structure": {"cell": {"a": 5.499, "b": 5.527, "c": 9.522, "beta": 124.73}, "sites": [["Ca", "2a", 0, 0.2049, 0], ["La", "2a", 0.486, 0.2846, 0.4988], ["Ti", "2a", 0.2418, 0.2485, 0.7501], ["Ti", "2a", 0.7395, 0.2521, 0.2486], ["O", "2a", 0.0725, 0.0338, 0.2879], ["O", "2a", 0.3991, 0.4657, 0.2066], ["O", "2a", 0.4877, 0.0342, 0.7102], ["O", "2a", 0.5664, 0.2641, 0.9936], ["O", "2a", 0.9254, 0.229, 0.5045], ["O", "2a", 0.9919, 0.458, 0.792]], "relaxed_in": "r²SCAN+U (U = 1.4 eV on Ti)", "starting_structure": "a guess, made by putting other elements into another crystal's structure, and relaxing or resizing it with learned potentials"}, "ground_state": {"method": "r²SCAN+U", "program": "dft", "energy_above_hull_meV_per_atom": 0}, "notes_on_the_results": {"notes": ["By their coarse meshes of k-points, the list's energies can be several meV off.", "The crystal's relaxation began in space group Pmn2_1 with 20 atoms in the primitive cell, and didn't keep that symmetry.", "This is the lowest state found from 14 collinear starts. The list's distances and energies, per magnetic atom, are from rougher runs with fewer k-points, on the structure relaxed from parallel spins. With the two compared states relaxed and with the full k-points, the best other state (spins opposed in all of the pairs at 5.49 Å and none at 5.53 Å) lies 2.0 meV per magnetic atom higher. The list leaves out further states, from +25 up. The atoms that count as magnetic here are half of the Ti.", "The electrons with a U may settle in several states, and this is the lowest that a search found in this cell. The orbitals with a U have less symmetry than the starting structure, and the atoms were free to follow."]}}